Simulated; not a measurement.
{"formula": "Ag3AuSn6", "space_group": "P2_1/c", "property": "Bader charges", "method": {"name": "r²SCAN, with Bader's analysis of the density", "program": "our DFT code", "known_error": "In our tests on over 100 crystals, our DFT code's and VASP's mean charges of an element differed by 0.01 e in the median, and by about 0.3 e at most, in perchlorates, where our DFT code's match a calculation with all the electrons."}, "notes": ["Sites are numbered by element in the order of the structure's list, and are given only where an element's atoms differ by 0.05 e or more.", "A Bader charge is not an oxidation state: in a salt it's usually smaller, and in an alloy it also counts how the atoms share the space.", "Our own script averages the atoms' charges, and gives any maximum of the density on a bond between two like atoms of a non-metal or metalloid to those atoms.", "Electrons between the atoms, as in an electride, count as an atom's unless the density has a maximum there.", "The values leave out spin–orbit coupling.", "The remaining notes are on the crystal's structure and ground state.", "r²SCAN puts grey tin, the reference for Sn, about 0.1 eV per atom too far below white tin, the metal (against the real difference in Mehl et al., arXiv:2010.07168). So a metal's formation energy can be about 0.1 eV too high for each Sn atom, as our fit to measured intermetallics also finds, with a wide scatter. That changes its energy above the hull only where elemental Sn is a competing phase."], "values": {"mean_charges_e": {"Ag": -0.27, "Au": -0.86, "Sn": 0.28}, "charges_of_unlike_sites_e": {"Ag1": -0.34, "Ag2": -0.23}, "mean_basin_volumes_Å3": {"Ag": 20.6, "Au": 24.4, "Sn": 25.0}}, "structure": {"cell": {"a": 7.361, "b": 6.639, "c": 12.08, "beta": 126.72}, "sites": [["Ag", "2a", 0, 0, 0], ["Ag", "4e", 0.2817, 0.2284, 0.7494], ["Au", "2d", 0.5, 0, 0.5], ["Sn", "4e", 0.0817, 0.5986, 0.7533], ["Sn", "4e", 0.2332, 0.6173, 0.0899], ["Sn", "4e", 0.4395, 0.1225, 0.0843]], "relaxed_in": "r²SCAN", "starting_structure": "a calculated one from the Alexandria database"}, "ground_state": {"method": "r²SCAN", "program": "our DFT code", "energy_above_hull_meV_per_atom": 111, "magnetic_order": "none"}, "run_times": {"this_property": ["Our DFT code, r²SCAN single point with Bader charges (20 atoms, 200 k-points): 64 s on 16 vCPUs (Intel Xeon)."]}}